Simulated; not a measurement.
{"formula": "La3BN3", "space_group": "P4/mmm", "property": "relaxed structure and formation energy", "method": {"name": "r²SCAN", "program": "dft", "known_error": "On compounds other than oxides and halides in our tests, it missed measured formation enthalpies by 0.06 eV per atom and volumes by 1.6% on average. Its competing phases and elements may have used any of our builds. Put on one zero, their energies agreed within 0.13 meV per atom in nine of ten, but about one magnetic run in fifty ended in another state."}, "notes": ["A learned potential took the relaxation's first steps, and DFT finished it. No distortion of lower symmetry was looked for, except any that an order of spins or orbitals brings, so the crystal may be unstable against one.", "The hull is built from a list of measured and predicted phases of these elements, in the same method. Most of those were relaxed by a learned potential and then loosely by DFT, which in a few left the potential's cell as it was.", "The states at the Fermi level are averaged over about 0.1 eV.", "A label such as La1 counts that element's sites, in the structure's order.", "The formation energy is relative to double hcp La, α-rhombohedral B and N₂ molecules.", "Our list of phases has no other structure of this formula, so none was compared."], "values": {"formation_energy_eV_per_atom": -1.326, "energy_above_hull_meV_per_atom": 106, "cohesive_energy_eV_per_atom": 5.95, "band_gap_eV": 0.0, "states_at_fermi_level_per_eV_per_atom": 0.35, "unenhanced_sommerfeld_coefficient_mJ_per_K2_per_mol_of_atoms": 0.83, "density_g_per_cm3": 6.75, "volume_Å3_per_atom": 16.5, "magnetic_order": "none", "dimensions_of_bonding": 3, "is_polar": false, "nearest_neighbours_Å": {"B–N": 1.4, "La–N": 2.42}, "neighbours": {"La1": "6 N (2 at 2.56 and 4 at 2.70 Å) and 12 La (8 at 3.63 and 4 at 3.82 Å) [LaN₆ octahedron]", "La2": "5 N (1 at 2.42 and 4 at 2.71 Å), 9 La (1 at 3.07, 4 at 3.63 and 4 at 3.82 Å) and 4 B at 3.11 Å", "B": "2 N at 1.40 Å (180° apart)", "N1": "6 La (2 at 2.42 and 4 at 2.70 Å)", "N2": "1 B at 1.40 Å and 5 La (1 at 2.56 and 4 at 2.71 Å)"}, "lowest_mixture_of_other_formulas": [{"formula": "La5B2N6", "space_group": "C2/m", "share_of_atoms": 0.663, "formation_energy_eV_per_atom": -1.536, "structure_is_from": "the Materials Project"}, {"formula": "La4N3", "space_group": "R-3m", "share_of_atoms": 0.286, "formation_energy_eV_per_atom": -1.336, "structure_is_from": "OQMD"}, {"formula": "LaB4", "space_group": "P4/mbm", "share_of_atoms": 0.051, "formation_energy_eV_per_atom": -0.623, "structure_is_from": "the Materials Project"}], "energy_above_that_mixture_meV_per_atom": 106}, "structure": {"cell": {"a": 3.821, "c": 7.908}, "sites": [["La", "1a", 0, 0, 0], ["La", "2h", 0.5, 0.5, 0.306], ["B", "1b", 0, 0, 0.5], ["N", "1c", 0.5, 0.5, 0], ["N", "2g", 0, 0, 0.3233]], "relaxed_in": "r²SCAN", "before_relaxation": {"source": "a calculated one from the Alexandria database", "space_group": "P4/mmm", "cell": {"a": 3.817, "c": 7.938}, "sites": [["La", "1a", 0, 0, 0], ["La", "2h", 0.5, 0.5, 0.3057], ["B", "1b", 0, 0, 0.5], ["N", "1c", 0.5, 0.5, 0], ["N", "2g", 0, 0, 0.3227]]}}, "notes_on_the_results": {"notes": ["Through its 6 N, La1 shares edges with 12 La, and corners with 4 La (La–N–La 180°). Through its 5 N, La2 shares edges with 8 La, and corners with 5 La (La–N–La 174 to 180°). That count leaves out B.", "No lower state came from starting with parallel or opposed spins."]}, "run_times": {"relaxation_and_ground_state": ["The learned potential PET-MAD, first guess at the structure, which DFT may not use (7 atoms): 16 s on 4 vCPUs (AMD EPYC).", "r²SCAN single point, 14 runs: from 9 s (7 atoms, 294 k-points, light settings) to 28 s (14 atoms, 196 k-points, spin-polarised, light settings) on 4 vCPUs (Intel Xeon), summing to 3.6 min.", "r²SCAN single point (14 atoms, 192 k-points, spin-polarised, light settings): 11 s on 16 vCPUs (Intel Xeon).", "r²SCAN relaxation (7 atoms, 384 k-points, 6 steps): 21 s on 4 vCPUs (Intel Xeon).", "r²SCAN relaxation (7 atoms, 810 k-points, 4 steps): 13 s on 16 vCPUs (Intel Xeon).", "r²SCAN single point with band energies (7 atoms, 384 k-points, bands at 175 k-points): 21 s on 4 vCPUs (Intel Xeon).", "Together these used 25 vCPU-minutes."]}}